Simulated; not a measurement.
{"formula": "CoSn4", "space_group": "P4/mmm", "property": "relaxed structure and formation energy", "method": {"name": "r²SCAN", "program": "dft", "known_error": "On magnetic metals in our tests, it missed measured formation enthalpies by 0.08 eV per atom and volumes by 2% on average. Its competing phases and elements may have used one too. Put on one zero, their energies agreed within 0.13 meV per atom in nine of ten, but about one magnetic run in fifty ended in another state."}, "notes": ["A learned potential took the relaxation's first steps, and DFT finished it. No distortion of lower symmetry was looked for, except any that an order of spins or orbitals brings, so the crystal may be unstable against one.", "The values with spin–orbit coupling rest on a further run, with no atom moved and the spins started along c. All the others leave it out.", "The hull is built from a list of measured and predicted phases of these elements, in the same method. Most of those were relaxed by a learned potential and then loosely by DFT, which in a few left the potential's cell as it was.", "In our tests the cohesive energies of 22 transition metals missed by 0.4 eV per atom on average, and a compound carries its elements' errors in proportion.", "The states at the Fermi level are averaged over about 0.1 eV.", "The formation energy is relative to ferromagnetic fcc Co (lower in r²SCAN than its usual form) and grey Sn.", "r²SCAN puts the magnetic metals Cr, Fe and Co too low in energy beside many of their compounds, so one that has been made can seem unstable, most of all where that element is among its competing phases. In our tests, the formation energies of CoSb, Co₂P, Zr₂Co, HfCo₂, FeGe, FeSi and Cr₃Si lay about 0.1 to 0.2 eV per atom above measured ones, but those of Pt's alloys with Cr or Fe (CrPt₃, FePt, FePt₃ and Fe₃Pt) lay about as far below. r²SCAN puts grey tin, the reference for Sn, about 0.1 eV per atom too far below white tin, the metal (against the real difference in Mehl et al., arXiv:2010.07168). So a metal's formation energy can be about 0.1 eV too high for each Sn atom, as our fit to measured intermetallics also finds, with a wide scatter. That changes its energy above the hull only where elemental Sn is a competing phase.", "r²SCAN can give a metal moments that are too large, or that the real one lacks, and can choose the wrong order."], "caution": "Some of these results are doubtful; see the notes after them.", "values": {"formation_energy_eV_per_atom": 0.09, "energy_above_hull_meV_per_atom": 90, "cohesive_energy_eV_per_atom": 3.46, "band_gap_eV": 0.0, "states_at_fermi_level_per_eV_per_atom": 0.4, "unenhanced_sommerfeld_coefficient_mJ_per_K2_per_mol_of_atoms": 0.95, "density_g_per_cm3": 7.64, "volume_Å3_per_atom": 23.19, "magnetic_order": "antiferromagnetic", "kind_of_order_is_decided_in_this_method": true, "net_moment_μB_per_formula_unit": 0.0, "formation_energy_with_spin_orbit_eV_per_atom": 0.092, "band_gap_with_spin_orbit_eV": 0.0, "states_at_fermi_level_with_spin_orbit_per_eV_per_atom": 0.4, "dimensions_of_bonding": 3, "is_polar": false, "nearest_neighbours_Å": {"Co–Sn": 2.68}, "neighbours": {"Co": "8 Sn at 2.68 Å [cube]", "Sn": "2 Co at 2.68 Å (110° apart) and 6 Sn (1 at 2.95, 1 at 3.09 and 4 at 3.10 Å)"}, "lowest_mixture_of_other_formulas": [{"formula": "Sn", "share_of_atoms": 0.8}, {"formula": "Co", "share_of_atoms": 0.2}], "energy_above_that_mixture_meV_per_atom": 90}, "structure": {"cell": {"a": 4.381, "c": 6.04}, "sites": [["Co", "1a", 0, 0, 0], ["Sn", "4i", 0, 0.5, 0.2557]], "relaxed_in": "r²SCAN", "before_relaxation": {"source": "a calculated one from the Alexandria database", "space_group": "P4/nbm", "origin_choice": 2, "cell": {"a": 6.256, "c": 5.784}, "sites": [["Co", "2a", 0.25, 0.25, 0], ["Sn", "8m", 0.063, 0.937, 0.2521]]}}, "notes_on_the_results": {"notes": ["The crystal's relaxation moved far from the starting structure.", "The crystal's relaxation began in space group P4/nbm with 10 atoms in the primitive cell, and ended within 0.03 Å of the higher symmetry of space group P4/mmm.", "Another structure of this formula, one built by analogy with a form of RhSn₄, in space group I4_1/acd, lies 3 meV per atom below the crystal, which counts as a tie, and its volume is about 4% smaller."]}, "run_times": {"relaxation_and_ground_state": ["The learned potential PET-OMat, first guess at the structure, which DFT may not use (10 atoms): 22 s on 4 vCPUs (Intel Xeon).", "r²SCAN single point, 6 runs: from 12 s (10 atoms, 128 k-points, light settings) to 37 s (20 atoms, 64 k-points, spin-polarised, light settings) on 4 vCPUs (AMD EPYC), summing to 2.4 min.", "r²SCAN single point, 7 runs (spin-polarised): from 9 s (10 atoms, 392 k-points) to 31 s (40 atoms, 32 k-points, light settings) on 16 vCPUs (AMD EPYC), summing to 1.9 min.", "r²SCAN relaxation, 8 runs: from 13 s (10 atoms, 180 k-points, spin-polarised, 2 steps) to 36 s (20 atoms, 100 k-points, spin-polarised, 7 steps) on 16 vCPUs (AMD EPYC), summing to 3.6 min.", "r²SCAN single point with band energies (10 atoms, 392 k-points, bands at 112 k-points, spin-polarised): 16 s on 16 vCPUs (AMD EPYC).", "r²SCAN single point with density of states (10 atoms, 75 k-points, 600-point k-mesh for the density of states, spin-polarised): 11 s on 16 vCPUs (AMD EPYC).", "r²SCAN+SOC single point with density of states (10 atoms, 75 k-points, 600-point k-mesh for the density of states): 1.8 min on 16 vCPUs (AMD EPYC).", "Together these used 2.3 vCPU-hours."]}}